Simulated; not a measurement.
{"formula": "NiI2", "space_group": "R-3m", "property": "relaxed structure and ground state", "method": {"name": "PBE", "program": "VASP 6.6.1", "in_general": "The crystal is relaxed with density functional theory in VASP, a plane-wave PAW code, using PBE, a GGA functional, with spin. DFT starts from a learned potential's guess (PET-MAD or PET-OMat) where that lies near the starting structure, and from the starting structure too where the guess goes far. A few collinear magnetic orders are tried wherever a moment survives, and the relaxation keeps the starting symmetry unless such an order lowers it. All this is at 0 K, for perfectly ordered crystals, without zero-point energy, spin–orbit coupling, a Hubbard U or long-range dispersion forces. VASP gives the energies, forces and stresses, and our own optimiser moves the atoms and the cell, with the stress corrected for the finite cutoff.", "caveats": ["Spin–orbit coupling, which is left out, may narrow or close this gap. In our tests on 207 iodides, pooled over methods from PBE and r²SCAN to hybrids and G₀W₀, it took 0.2 eV off the gap in the median, and up to 0.5."]}, "structure": {"cell": {"a": 3.966, "c": 21.671}, "sites": [["Ni", "3a", 0, 0, 0], ["I", "6c", 0, 0, 0.2637]], "relaxed_in": "PBE", "starting_structure": "a calculated one from the Materials Project", "before_relaxation": {"space_group": "R-3m", "cell": {"a": 3.955, "c": 21.024}, "sites": [["Ni", "3a", 0, 0, 0], ["I", "6c", 0, 0, 0.2605]]}}, "values": {"volume_Å3_per_atom": 32.8, "density_g_per_cm3": 5.27, "formation_energy_eV_per_atom": -0.129, "band_gap_eV": 0.4, "least_direct_gap_eV": 0.59, "magnetic_order": "antiferromagnetic", "net_spin_moment_μB_per_formula_unit": 0.0, "largest_atomic_spin_moment_μB": 1.27}, "notes_on_the_results": {"notes": ["Relaxed NiI₂: space group R-3m, 3 atoms in the primitive cell, 32.80 Å³ per atom, 5.27 g/cm³", "Neighbours: Ni has 6 I at 2.74 Å [NiI₆ octahedron]. I has 3 Ni at 2.74 Å. The shortest Ni–Ni distance is 3.97 Å.", "The strongest bonds, judged by their lengths, form layers, and the shortest contact between those is I–I at 4.79 Å.", "Formation energy: −0.129 eV per atom, from ferromagnetic fcc Ni (space group Fm-3m) and solid I₂ (space group Cmce).", "Magnetism: antiferromagnetic, with no net moment. Spins are parallel out to 6.87 Å, and opposed in all of the Ni–Ni pairs at 7.58 Å and in none at 7.93 Å. The spins form alternating (001) layers, 7.2 Å apart. The moments within atomic spheres, whose radii are about 0.4 of each atom's shortest bond and so grow with it, are Ni ±1.27, I ±0.22 μB.", "This is the lowest state found from 11 collinear starts. On one structure close to the final one, rougher runs with fewer k-points give the states these energies in meV per Ni, by the share of Ni–Ni pairs that are opposed: this order (none at 3.97 Å and all at 7.58 Å), −6.2; parallel, 0; 2/3 at 3.97 Å and 1/3 at 7.58 Å, +28; 2/3 at 3.97 Å and 2/3 at 7.58 Å, +32. With each relaxed and with the full k-points, this state lies 4.2 meV per Ni below parallel spins.", "Band gap (PBE): 0.40 eV, indirect. The least direct gap is 0.59 eV. That is in the zone of the magnetic cell, which is twice as large as the crystal's primitive cell and folds its bands. Spin–orbit coupling, which is left out, may narrow or close this gap. In our tests on 207 iodides, pooled over methods from PBE and r²SCAN to hybrids and G₀W₀, it took 0.2 eV off the gap in the median, and up to 0.5."]}, "run_times": {"this_calculation": ["VASP, PBE single point, 18 runs: from 7 s (3 atoms, 100 k-points, light settings) to 1.9 min (12 atoms, 36 k-points, spin-polarised, light settings) on 16 vCPUs, summing to 9.6 min.", "The learned potential PET-OMat, finite-difference Hessian to precondition DFT's relaxation, 6 runs: from 9 s (3 atoms) to 11 s (12 atoms) on 4 vCPUs (Intel Xeon), summing to 57 s.", "VASP, PBE relaxation, 6 runs (spin-polarised): from 79 s (3 atoms, 242 k-points, 4 steps) to 25 min (12 atoms, 64 k-points, 7 steps) on 16 vCPUs, summing to 52 min.", "VASP, PBE single point with band energies (6 atoms, 128 k-points, bands at 147 k-points, spin-polarised): 2.0 min on 16 vCPUs (Intel Xeon).", "Together these used 17 vCPU-hours."]}}